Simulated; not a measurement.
{"formula": "ScAu4In", "space_group": "Cmmm", "property": "Mössbauer parameters", "of": {"nucleus": "197Au"}, "method": {"name": "r²SCAN", "program": "dft", "known_error": "Those of linear gold(I) were 11 to 38% too small, and those of square-planar gold(III) up to 1.9 mm/s off, most of all where the measured one is near zero."}, "notes": ["Spin–orbit coupling is left out, which can move the gradients at and beside Au and In. In our tests it moved some heavy elements' by next to nothing, and Bi's in Bi₂Se₃ by over half.", "The line was fitted to shifts from −1.47 to +2.45 mm/s, so one outside that range may be further off."], "values": {"sites": {"Au1": {"isomer_shift_mm_per_s": null, "quadrupole_splitting_mm_per_s": -1.61, "Vzz_1e21_V_per_m2": -15.1, "asymmetry": 0.12, "Vzz_axis": "along b (along its bonds to Au and Sc)"}, "Au2": {"isomer_shift_mm_per_s": null, "quadrupole_splitting_mm_per_s": -0.85, "Vzz_1e21_V_per_m2": -7.89, "asymmetry": 0.29, "Vzz_axis": "along b (along its bonds to Au and In)"}}}, "structure": {"cell": {"a": 4.999, "b": 8.9, "c": 4.986}, "sites": [["Sc", "2a", 0, 0, 0], ["Au", "4i", 0, 0.3333, 0], ["Au", "4j", 0, 0.1639, 0.5], ["In", "2c", 0.5, 0, 0.5]], "relaxed_in": "r²SCAN", "starting_structure": "a calculated one from the Alexandria database"}, "ground_state": {"method": "r²SCAN", "program": "dft", "energy_above_hull_meV_per_atom": 20, "magnetic_order": "none"}, "notes_on_the_results": {"notes": ["The parameters are for atoms at rest. Velocities are for the γ ray of 77.3 keV. The splitting has the sign of eQVzz, for the ground level's tabulated quadrupole moment Q of +547 mb (Stone, IAEA, INDC(NDS)-0833, 2021). A site's number counts its element's sites in the structure's order.", "At Au1 the isomer shift comes out as +2.85 mm/s.", "At Au2 the isomer shift comes out as +2.20 mm/s.", "By Löwdin's projections in the DFT code, Au1's d orbitals hold 9.67 electrons, and dxy + dx²−y² − (dxz + dyz)/2 − dz² is +0.02, with z along the axis of Vzz; Au2's d orbitals hold 9.68 electrons, and dxy + dx²−y² − (dxz + dyz)/2 − dz² is +0.02, with z along the axis of Vzz. These counts move charge from anions to cations, so they compare only between sites with like neighbours, and to about 0.03 electron. A positive imbalance makes Vzz more positive, but uneven p orbitals, which aren't counted, often outweigh it.", "The isomer shift is against a source in Pt, from the density at the nucleus by a straight line that is fitted to the measured shifts of 12 sites. It misses those by nearly a fifth of their range, so the shift isn't given as a value."]}, "run_times": {"this_property": ["r²SCAN single point with electric field gradients (6 atoms, 3,456 k-points): 3.2 min on 4 vCPUs (Intel Xeon).", "r²SCAN single point with electric field gradients on a coarser k-mesh as a check (6 atoms, 1,800 k-points): 48 s on 4 vCPUs (Intel Xeon).", "r²SCAN single point (6 atoms, 800 k-points): 25 s on 4 vCPUs (AMD EPYC).", "Together these used 18 vCPU-minutes."]}}